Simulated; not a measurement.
{"formula": "SmTmS3", "space_group": "Pnma", "property": "band gap", "method": {"name": "HSE06, without phonons or spin–orbit coupling", "program": "our DFT code", "known_error": "In our tests on six semiconductors with 4f electrons in the core, HSE06's gap was narrower than the measured one, mostly an edge of absorption, by 0.35 eV on average and by up to 0.6."}, "notes": ["HSE06's band edges were sought on its k-mesh, at points where the ground state's bands lie at or near their edges, and where its own levels pointed to a narrower gap. So a place that symmetry doesn't fix is usually taken from those bands, and is only rough.", "Real 4f levels can lie within the gap, and absorb light below it.", "Coordinates of k are in the reciprocal axes of the conventional cell.", "The remaining notes are on the crystal's structure and ground state.", "Sm and Tm are calculated as trivalent, with their 4f electrons held in the core, so those moments and levels are left out. Their PAW files are pslibrary's, regenerated with an added f projector that was set by agreement with VASP.", "Sm's empty 4f level may really lie below the conduction band, and narrow the gap. Tm's empty 4f level may really lie below the conduction band, and narrow the gap."], "values": {"band_gap_eV": 1.48, "gap_type": "indirect, but nearly direct", "valence_top_at": "near k = (0.42, 0, 0)", "conduction_bottom_at": "Γ", "least_direct_gap_eV": 1.49, "least_direct_gap_at": "Γ"}, "structure": {"cell": {"a": 7.314, "b": 3.918, "c": 15.191}, "sites": [["Sm", "4c", 0.1429, 0.25, 0.2011], ["Tm", "4c", 0.2694, 0.25, 0.957], ["S", "4c", 0.0121, 0.25, 0.3953], ["S", "4c", 0.1503, 0.25, 0.7848], ["S", "4c", 0.3745, 0.25, 0.5623]], "relaxed_in": "r²SCAN", "starting_structure": "a calculated one from the Alexandria database"}, "ground_state": {"method": "r²SCAN", "program": "our DFT code", "energy_above_hull_meV_per_atom": 9, "band_gap_eV": 1.04, "magnetic_order_without_4f_moments": "none"}, "run_times": {"this_property": ["Our DFT code, HSE06 single point with band energies (20 atoms, 32 k-points, bands at 3 k-points): 4.3 min on 32 vCPUs (Intel Xeon)."]}}